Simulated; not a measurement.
{"material": "amorphous B₀.₈Ta₀.₂O₁.₇ on Ga₂AsP", "family": "amorphous insulators on silicon, germanium and other cubic channels", "design": {"channel": "Ga2AsP", "host": "B", "guest": "Ta", "share": 0.2, "nitrogen": 0}, "what": "one periodic stack of amorphous B₀.₈Ta₀.₂O₁.₇ and Ga₂AsP(001), with two interfaces", "formula": "Ga48Ta11As20B43O104P20", "method": "A stack is periodic, with two abrupt interfaces on Ga₂AsP(001), and has no native oxide, interlayer, hydrogen or fixed charge. Both of the channel's faces end in Ga. The insulator has just enough extra anions to take the electrons of the faces' cut bonds. The channel is an unstrained, ordered cell of eight atoms, and not a random alloy. The insulator was melted and quenched between the faces by the learned potential PET-MAD, with every mass set to 25 u, under restraints that keep the channel whole, its back bonds free of anions, the anions apart and the film unpolarised. Then r²SCAN relaxed it for up to about eight steps at one k-point, with the channel's inner planes held, and lined up the two sides by the potentials at their atoms. The insulator's edges are medians over 6 cells of the glass alone, which PET-MAD quenched and r²SCAN relaxed. They are from PBE0 with 1/ε∞ of exact exchange, in one snapshot of PET-MAD's zero-point and 300 K vibrations. The channel's edges are HSE06's at r²SCAN's lattice, with the valence edge raised as spin–orbit coupling raises r²SCAN's. The code is our DFT code, but for the channel's lattice and spin–orbit shift and the glass's ε∞, which are VASP's.", "check_against_measurements": {"summary": "This method failed its check, against internal photoemission from one group on 12 channels and photoemission from seven groups on silicon. Between channels, a change in the insulator's conduction edge over the channel's valence edge was 0.68 eV off (root mean square), where 0.5 was allowed and predicting no change gives 0.70. A change of insulator was 0.69 eV off for electrons, against 0.64, and 0.87 for holes, against 0.92. Without silica, both were about twice as far off as predicting no change. Against internal photoemission, the conduction edges of insulators other than silica lay 0.5 eV too low on silicon, on average, and 0.5 eV too high on germanium. Barriers for holes were 0.7 eV too high on average, and Al₂O₃'s and HfO₂'s on silicon 0.9 to 2.3 eV too high. Nine of the alloy channels weren't compared, SiGe among them. The channel's gap, which the barrier for electrons subtracts, is unchecked, as are the density, the permittivity and the bonds.", "properties": {}}, "caveats": ["The potential feels no long-range field, and it sets where the ions near the interface end up, and so the interface's dipole. Melting eight pairs again in r²SCAN moved their mean barriers by up to 0.7 eV, and the standard errors leave that out.", "A stack has a gap if r²SCAN gives it over 0.3 eV at its one k-point. The others are averaged in, and the mean is unsound if they are the majority.", "By our own rule, a cell is partly crystallised if its cations' strongest Bragg peak is over half a perfect crystal's. Glassy ones have 0.15 to 0.4 of it, and some lie between.", "The hybrid's gaps of these glasses can miss those of real films by about 2 eV either way. Silica's is 9.9 eV against a measured 8.9 (Afanas'ev and Stesmans, 2000)."], "this_stack": {"electron_barrier_ev": 2.378, "hole_barrier_ev": 3.335, "r2scan_gap_at_one_k_point_ev": 2.128}, "mean_of_all_stacks": {"electron_barrier_ev": 1.76, "hole_barrier_ev": 3.953, "percent_with_a_gap": 100.0}, "partly_crystallised": false, "strongest_bragg_peak_of_the_cations": 0.144, "mean_atom_of_the_channel_faces": {"bonds_to_insulator_anions": 2.062, "bonds_to_insulator_cations": 0.0, "bonds_along_the_face": 0.0, "share_with_under_four_bonds": 0.0}, "largest_force_left_ev_angstrom": 0.146, "quench_ps": 13.8, "structure_from_learned_potential": {"lattice_angstrom": [[11.115, 0.0, 0.0], [0.0, 11.115, 0.0], [0.0, 0.0, 32.6]], "sites_fractional": [["Ga", 0.0445, 0.0525, 0.4305], ["Ga", 0.2579, 0.2543, 0.4256], ["Ga", 0.0215, 0.5023, 0.4224], ["Ga", 0.2258, 0.7533, 0.4286], ["Ga", 0.5231, 0.9994, 0.4249], ["Ga", 0.7301, 0.2272, 0.4266], ["Ga", 0.4636, 0.4714, 0.4218], ["Ga", 0.7385, 0.761, 0.425], ["P", 0.1383, 0.3784, 0.3809], ["As", 0.3858, 0.1244, 0.3845], ["P", 0.1201, 0.8874, 0.3866], ["As", 0.364, 0.6301, 0.385], ["P", 0.6215, 0.3714, 0.3864], ["As", 0.8851, 0.1341, 0.3841], ["P", 0.6265, 0.8746, 0.3789], ["As", 0.8771, 0.6287, 0.3866], ["Ga", 0.0087, 0.2557, 0.3403], ["Ga", 0.2496, 0.0014, 0.3426], ["Ga", 0.0049, 0.7543, 0.3426], ["Ga", 0.2486, 0.5052, 0.339], ["Ga", 0.5065, 0.2486, 0.3406], ["Ga", 0.753, 0.0059, 0.341], ["Ga", 0.5023, 0.7477, 0.3406], ["Ga", 0.7468, 0.5015, 0.3431], ["P", 0.125, 0.125, 0.2983], ["As", 0.375, 0.375, 0.2983], ["P", 0.125, 0.625, 0.2983], ["As", 0.375, 0.875, 0.2983], ["P", 0.625, 0.125, 0.2983], ["As", 0.875, 0.375, 0.2983], ["P", 0.625, 0.625, 0.2983], ["As", 0.875, 0.875, 0.2983], ["Ga", 0.0044, 0.0, 0.2557], ["Ga", 0.2456, 0.25, 0.2557], ["Ga", 0.0044, 0.5, 0.2557], ["Ga", 0.2456, 0.75, 0.2557], ["Ga", 0.5044, 0.0, 0.2557], ["Ga", 0.7456, 0.25, 0.2557], ["Ga", 0.5044, 0.5, 0.2557], ["Ga", 0.7456, 0.75, 0.2557], ["P", 0.125, 0.375, 0.2131], ["As", 0.375, 0.125, 0.2131], ["P", 0.125, 0.875, 0.2131], ["As", 0.375, 0.625, 0.2131], ["P", 0.625, 0.375, 0.2131], ["As", 0.875, 0.125, 0.2131], ["P", 0.625, 0.875, 0.2131], ["As", 0.875, 0.625, 0.2131], ["Ga", 0.0044, 0.25, 0.1705], ["Ga", 0.2456, 0.0, 0.1705], ["Ga", 0.0044, 0.75, 0.1705], ["Ga", 0.2456, 0.5, 0.1705], ["Ga", 0.5044, 0.25, 0.1705], ["Ga", 0.7456, 0.0, 0.1705], ["Ga", 0.5044, 0.75, 0.1705], ["Ga", 0.7456, 0.5, 0.1705], ["P", 0.125, 0.125, 0.1279], ["As", 0.375, 0.375, 0.1279], ["P", 0.125, 0.625, 0.1279], ["As", 0.375, 0.875, 0.1279], ["P", 0.625, 0.125, 0.1279], ["As", 0.875, 0.375, 0.1279], ["P", 0.625, 0.625, 0.1279], ["As", 0.875, 0.875, 0.1279], ["Ga", 0.9956, 0.0079, 0.0876], ["Ga", 0.2514, 0.2445, 0.0857], ["Ga", 0.0047, 0.4975, 0.0848], ["Ga", 0.2524, 0.744, 0.0849], ["Ga", 0.5065, 0.9948, 0.0843], ["Ga", 0.7419, 0.2573, 0.0832], ["Ga", 0.5045, 0.5011, 0.0848], ["Ga", 0.7453, 0.75, 0.0834], ["P", 0.129, 0.3652, 0.0436], ["As", 0.3766, 0.1176, 0.0414], ["P", 0.1142, 0.8777, 0.0505], ["As", 0.3939, 0.6299, 0.0411], ["P", 0.6161, 0.3785, 0.0371], ["As", 0.8753, 0.1329, 0.0417], ["P", 0.6226, 0.8705, 0.0377], ["As", 0.8715, 0.6189, 0.0407], ["Ga", 0.0262, 0.2328, 0.9985], ["Ga", 0.2289, 0.994, 0.0068], ["Ga", 0.0169, 0.7428, 0.0066], ["Ga", 0.243, 0.5037, 0.0074], ["Ga", 0.4874, 0.2492, 0.9955], ["Ga", 0.7326, 0.0167, 0.0018], ["Ga", 0.5275, 0.751, 0.9815], ["Ga", 0.74, 0.5053, 0.9941], ["B", 0.0068, 0.57, 0.6], ["O", 0.3761, 0.309, 0.9593], ["O", 0.5466, 0.0327, 0.5775], ["B", 0.315, 0.4875, 0.7565], ["B", 0.6353, 0.401, 0.6587], ["B", 0.8212, 0.7767, 0.7231], ["O", 0.7678, 0.0167, 0.5416], ["B", 0.0066, 0.1478, 0.7482], ["O", 0.6614, 0.0784, 0.4449], ["O", 0.7399, 0.1788, 0.6015], ["O", 0.6603, 0.3034, 0.6826], ["B", 0.5887, 0.6348, 0.8674], ["O", 0.6215, 0.1421, 0.9759], ["B", 0.0625, 0.6499, 0.4913], ["O", 0.4631, 0.9588, 0.4747], ["O", 0.2409, 0.62, 0.6549], ["O", 0.1354, 0.1078, 0.9765], ["O", 0.8501, 0.8933, 0.7131], ["B", 0.4975, 0.3803, 0.7821], ["Ta", 0.1465, 0.0911, 0.9147], ["O", 0.0138, 0.552, 0.5108], ["O", 0.9883, 0.3952, 0.4634], ["O", 0.3636, 0.5746, 0.5979], ["B", 0.4161, 0.9329, 0.7313], ["B", 0.6853, 0.978, 0.836], ["O", 0.0817, 0.8713, 0.8027], ["O", 0.8076, 0.4395, 0.949], ["B", 0.8566, 0.0709, 0.9319], ["O", 0.9621, 0.771, 0.882], ["O", 0.225, 0.6557, 0.5511], ["O", 0.4136, 0.4127, 0.7541], ["B", 0.2618, 0.2508, 0.6061], ["O", 0.5515, 0.6538, 0.711], ["B", 0.9296, 0.3444, 0.8544], ["O", 0.5972, 0.1165, 0.7101], ["O", 0.3083, 0.1342, 0.6011], ["O", 0.0474, 0.068, 0.7779], ["O", 0.7005, 0.2264, 0.8161], ["Ta", 0.4026, 0.0787, 0.5578], ["O", 0.9716, 0.3945, 0.8186], ["O", 0.6104, 0.3597, 0.768], ["O", 0.5047, 0.7152, 0.8561], ["B", 0.0136, 0.4296, 0.5021], ["B", 0.3498, 0.6269, 0.6357], ["O", 0.7532, 0.3158, 0.5453], ["O", 0.4929, 0.5318, 0.4751], ["O", 0.0336, 0.6812, 0.5844], ["O", 0.5558, 0.1306, 0.907], ["Ta", 0.5089, 0.847, 0.8155], ["B", 0.0911, 0.3689, 0.571], ["B", 0.7141, 0.2843, 0.5076], ["O", 0.8373, 0.7131, 0.9396], ["O", 0.3149, 0.4666, 0.5376], ["O", 0.2972, 0.8186, 0.4725], ["B", 0.2146, 0.5425, 0.8301], ["B", 0.6489, 0.1437, 0.9338], ["O", 0.042, 0.3509, 0.5327], ["O", 0.9514, 0.021, 0.4758], ["B", 0.0882, 0.9541, 0.772], ["O", 0.8524, 0.36, 0.6062], ["O", 0.9292, 0.4041, 0.8906], ["O", 0.0114, 0.2672, 0.7599], ["O", 0.5198, 0.4182, 0.6437], ["O", 0.8903, 0.2264, 0.8513], ["O", 0.6507, 0.7325, 0.6519], ["B", 0.4372, 0.3263, 0.6462], ["Ta", 0.1084, 0.8019, 0.8547], ["O", 0.6465, 0.941, 0.7982], ["B", 0.5883, 0.6135, 0.4786], ["O", 0.2585, 0.5115, 0.7925], ["O", 0.7642, 0.8607, 0.4686], ["O", 0.5911, 0.5194, 0.8523], ["O", 0.081, 0.4729, 0.5928], ["O", 0.5474, 0.4756, 0.5496], ["O", 0.3924, 0.9261, 0.8535], ["O", 0.8185, 0.3461, 0.7704], ["Ta", 0.2473, 0.7157, 0.9499], ["O", 0.9008, 0.685, 0.7171], ["O", 0.1306, 0.9176, 0.7344], ["B", 0.587, 0.0059, 0.6914], ["B", 0.6013, 0.587, 0.5522], ["B", 0.8281, 0.4642, 0.627], ["O", 0.0935, 0.6183, 0.7068], ["B", 0.6643, 0.7348, 0.61], ["O", 0.1429, 0.0014, 0.6691], ["O", 0.3283, 0.9516, 0.529], ["O", 0.0326, 0.7797, 0.9505], ["O", 0.4134, 0.225, 0.5298], ["B", 0.5755, 0.2162, 0.6871], ["O", 0.2388, 0.4748, 0.8648], ["O", 0.9058, 0.5599, 0.6238], ["O", 0.3172, 0.0462, 0.9232], ["O", 0.227, 0.7555, 0.8951], ["O", 0.7093, 0.8345, 0.5917], ["O", 0.6328, 0.6464, 0.4424], ["O", 0.164, 0.1447, 0.4499], ["O", 0.1579, 0.2748, 0.5861], ["B", 0.55, 0.6903, 0.6712], ["Ta", 0.7898, 0.0172, 0.4861], ["O", 0.8254, 0.9778, 0.9572], ["O", 0.1531, 0.6467, 0.9975], ["O", 0.1944, 0.2461, 0.8981], ["O", 0.9898, 0.321, 0.9539], ["Ta", 0.4649, 0.982, 0.9028], ["O", 0.455, 0.4082, 0.8926], ["O", 0.443, 0.6902, 0.6508], ["O", 0.7904, 0.22, 0.4817], ["B", 0.9356, 0.3349, 0.7829], ["O", 0.3284, 0.3352, 0.6263], ["B", 0.5055, 0.4322, 0.8552], ["O", 0.5441, 0.7144, 0.7798], ["O", 0.4043, 0.9071, 0.7718], ["O", 0.7827, 0.048, 0.8437], ["B", 0.2068, 0.5933, 0.6943], ["O", 0.7189, 0.7524, 0.7435], ["O", 0.3685, 0.3588, 0.4546], ["O", 0.7661, 0.1533, 0.9216], ["O", 0.6553, 0.6387, 0.965], ["O", 0.8798, 0.9923, 0.6304], ["O", 0.5202, 0.884, 0.9443], ["O", 0.4656, 0.2243, 0.6675], ["O", 0.9717, 0.0878, 0.9187], ["O", 0.6382, 0.9925, 0.6535], ["O", 0.3241, 0.9744, 0.707], ["O", 0.2394, 0.5064, 0.9481], ["B", 0.9065, 0.3846, 0.9324], ["Ta", 0.7229, 0.0043, 0.6031], ["B", 0.9416, 0.7564, 0.9235], ["B", 0.7106, 0.3117, 0.7857], ["O", 0.1361, 0.967, 0.8761], ["B", 0.1106, 0.6977, 0.5524], ["O", 0.4068, 0.6755, 0.9512], ["O", 0.6133, 0.9302, 0.8663], ["O", 0.6054, 0.318, 0.4924], ["B", 0.0072, 0.7004, 0.6967], ["B", 0.7248, 0.6729, 0.9302], ["O", 0.6266, 0.6487, 0.5163], ["B", 0.2031, 0.9674, 0.7032], ["Ta", 0.9712, 0.9605, 0.6775], ["O", 0.1477, 0.6472, 0.8328], ["O", 0.9671, 0.1073, 0.7114], ["Ta", 0.2971, 0.3843, 0.9121], ["O", 0.2841, 0.5321, 0.719], ["O", 0.0726, 0.7497, 0.5153], ["O", 0.7249, 0.4792, 0.6489], ["Ta", 0.4495, 0.3883, 0.5119], ["O", 0.6308, 0.633, 0.5889], ["O", 0.1056, 0.6395, 0.4513], ["O", 0.5247, 0.917, 0.7108], ["B", 0.2967, 0.5635, 0.5639], ["B", 0.6071, 0.7065, 0.7439], ["O", 0.0226, 0.7954, 0.6706], ["B", 0.7918, 0.1688, 0.837], ["O", 0.4677, 0.3668, 0.8228], ["B", 0.7805, 0.2815, 0.5846], ["B", 0.3616, 0.9066, 0.4898], ["O", 0.2659, 0.865, 0.9734], ["O", 0.6838, 0.6703, 0.8919]]}, "structure_after_r2scan": {"lattice_angstrom": [[11.115, 0.0, 0.0], [0.0, 11.115, 0.0], [0.0, 0.0, 32.6]], "sites_fractional": [["Ga", 0.0413, 0.0518, 0.4304], ["Ga", 0.2568, 0.2532, 0.425], ["Ga", 0.0167, 0.5027, 0.4216], ["Ga", 0.2308, 0.7508, 0.4244], ["Ga", 0.5224, 0.0051, 0.4289], ["Ga", 0.7268, 0.231, 0.4304], ["Ga", 0.4658, 0.4706, 0.422], ["Ga", 0.736, 0.7605, 0.4268], ["P", 0.1353, 0.3777, 0.3812], ["As", 0.3868, 0.1239, 0.3851], ["P", 0.1195, 0.888, 0.3862], ["As", 0.3662, 0.6258, 0.3835], ["P", 0.6223, 0.3712, 0.3862], ["As", 0.8806, 0.1358, 0.3856], ["P", 0.6215, 0.876, 0.3816], ["As", 0.875, 0.6322, 0.3869], ["Ga", 0.0064, 0.2533, 0.3407], ["Ga", 0.2493, 0.0014, 0.3425], ["Ga", 0.0051, 0.7542, 0.3424], ["Ga", 0.2468, 0.503, 0.3386], ["Ga", 0.5074, 0.249, 0.3407], ["Ga", 0.7509, 0.0049, 0.3422], ["Ga", 0.5029, 0.7479, 0.341], ["Ga", 0.7464, 0.502, 0.3432], ["P", 0.125, 0.125, 0.2983], ["As", 0.375, 0.375, 0.2983], ["P", 0.125, 0.625, 0.2983], ["As", 0.375, 0.875, 0.2983], ["P", 0.625, 0.125, 0.2983], ["As", 0.875, 0.375, 0.2983], ["P", 0.625, 0.625, 0.2983], ["As", 0.875, 0.875, 0.2983], ["Ga", 0.0044, 0.0, 0.2557], ["Ga", 0.2456, 0.25, 0.2557], ["Ga", 0.0044, 0.5, 0.2557], ["Ga", 0.2456, 0.75, 0.2557], ["Ga", 0.5044, 0.0, 0.2557], ["Ga", 0.7456, 0.25, 0.2557], ["Ga", 0.5044, 0.5, 0.2557], ["Ga", 0.7456, 0.75, 0.2557], ["P", 0.125, 0.375, 0.2131], ["As", 0.375, 0.125, 0.2131], ["P", 0.125, 0.875, 0.2131], ["As", 0.375, 0.625, 0.2131], ["P", 0.625, 0.375, 0.2131], ["As", 0.875, 0.125, 0.2131], ["P", 0.625, 0.875, 0.2131], ["As", 0.875, 0.625, 0.2131], ["Ga", 0.0044, 0.25, 0.1705], ["Ga", 0.2456, 0.0, 0.1705], ["Ga", 0.0044, 0.75, 0.1705], ["Ga", 0.2456, 0.5, 0.1705], ["Ga", 0.5044, 0.25, 0.1705], ["Ga", 0.7456, 0.0, 0.1705], ["Ga", 0.5044, 0.75, 0.1705], ["Ga", 0.7456, 0.5, 0.1705], ["P", 0.125, 0.125, 0.1279], ["As", 0.375, 0.375, 0.1279], ["P", 0.125, 0.625, 0.1279], ["As", 0.375, 0.875, 0.1279], ["P", 0.625, 0.125, 0.1279], ["As", 0.875, 0.375, 0.1279], ["P", 0.625, 0.625, 0.1279], ["As", 0.875, 0.875, 0.1279], ["Ga", 0.9952, 0.0082, 0.0874], ["Ga", 0.251, 0.2439, 0.0858], ["Ga", 0.0042, 0.4976, 0.0847], ["Ga", 0.2509, 0.7447, 0.0849], ["Ga", 0.5072, 0.9946, 0.0843], ["Ga", 0.7413, 0.2564, 0.083], ["Ga", 0.5061, 0.5003, 0.0846], ["Ga", 0.7446, 0.7496, 0.0835], ["P", 0.1274, 0.3633, 0.0437], ["As", 0.3742, 0.115, 0.0416], ["P", 0.1128, 0.8763, 0.0502], ["As", 0.3905, 0.6282, 0.0411], ["P", 0.615, 0.3759, 0.0368], ["As", 0.8737, 0.1315, 0.0412], ["P", 0.6203, 0.8686, 0.0381], ["As", 0.8697, 0.6171, 0.0405], ["Ga", 0.0246, 0.2312, 0.9984], ["Ga", 0.2282, 0.9913, 0.0062], ["Ga", 0.0148, 0.7413, 0.0064], ["Ga", 0.2402, 0.5007, 0.0067], ["Ga", 0.4831, 0.2461, 0.9956], ["Ga", 0.7289, 0.0149, 0.0021], ["Ga", 0.519, 0.7453, 0.983], ["Ga", 0.7389, 0.5024, 0.9939], ["B", 0.9931, 0.5322, 0.5985], ["O", 0.3677, 0.3031, 0.9601], ["O", 0.5501, 0.0057, 0.5732], ["B", 0.3072, 0.4752, 0.7563], ["B", 0.632, 0.3622, 0.6629], ["B", 0.8318, 0.7707, 0.7265], ["O", 0.7781, 0.0031, 0.5455], ["B", 0.0069, 0.1379, 0.7459], ["O", 0.6625, 0.0782, 0.448], ["O", 0.7234, 0.1581, 0.6102], ["O", 0.6367, 0.2742, 0.692], ["B", 0.5816, 0.6326, 0.871], ["O", 0.6168, 0.1398, 0.976], ["B", 0.0978, 0.6289, 0.4902], ["O", 0.4534, 0.983, 0.4813], ["O", 0.2474, 0.5909, 0.6529], ["O", 0.1321, 0.104, 0.9765], ["O", 0.8632, 0.8858, 0.7155], ["B", 0.4997, 0.3912, 0.7839], ["Ta", 0.1413, 0.0849, 0.9149], ["O", 0.0799, 0.5191, 0.5082], ["O", 0.967, 0.4008, 0.4627], ["O", 0.391, 0.557, 0.6007], ["B", 0.4111, 0.8958, 0.7313], ["B", 0.6694, 0.9766, 0.8351], ["O", 0.0773, 0.8633, 0.8024], ["O", 0.805, 0.4385, 0.9481], ["B", 0.8515, 0.0679, 0.9323], ["O", 0.9554, 0.7638, 0.882], ["O", 0.2287, 0.6342, 0.5652], ["O", 0.4153, 0.415, 0.755], ["B", 0.2684, 0.223, 0.5975], ["O", 0.586, 0.6288, 0.7183], ["B", 0.9302, 0.3353, 0.8545], ["O", 0.5703, 0.0814, 0.7116], ["O", 0.317, 0.1095, 0.5906], ["O", 0.0466, 0.0579, 0.7759], ["O", 0.6929, 0.2318, 0.8151], ["Ta", 0.4141, 0.0537, 0.5479], ["O", 0.9837, 0.3778, 0.8193], ["O", 0.6159, 0.3837, 0.7715], ["O", 0.4905, 0.7053, 0.859], ["B", 0.0236, 0.4113, 0.4992], ["B", 0.3647, 0.5956, 0.6397], ["O", 0.691, 0.2527, 0.5476], ["O", 0.4916, 0.5283, 0.4759], ["O", 0.0192, 0.64, 0.5802], ["O", 0.5516, 0.1226, 0.9069], ["Ta", 0.5002, 0.8338, 0.8173], ["B", 0.0863, 0.3385, 0.5669], ["B", 0.7009, 0.2655, 0.507], ["O", 0.8337, 0.7107, 0.9411], ["O", 0.3243, 0.455, 0.5404], ["O", 0.3263, 0.8157, 0.4635], ["B", 0.2084, 0.5343, 0.8299], ["B", 0.6439, 0.1387, 0.934], ["O", 0.0322, 0.3251, 0.5289], ["O", 0.9544, 0.0117, 0.4767], ["B", 0.0853, 0.9429, 0.7709], ["O", 0.8128, 0.3505, 0.5952], ["O", 0.9278, 0.3972, 0.8902], ["O", 0.0061, 0.2565, 0.7578], ["O", 0.5292, 0.3754, 0.6392], ["O", 0.8797, 0.222, 0.8514], ["O", 0.6541, 0.7019, 0.6537], ["B", 0.4376, 0.2925, 0.6418], ["Ta", 0.1021, 0.7936, 0.8546], ["O", 0.622, 0.9459, 0.7979], ["B", 0.588, 0.6082, 0.48], ["O", 0.2508, 0.5071, 0.7917], ["O", 0.7599, 0.8611, 0.4703], ["O", 0.5907, 0.5156, 0.8584], ["O", 0.0639, 0.4323, 0.5924], ["O", 0.5588, 0.4568, 0.5474], ["O", 0.3854, 0.9201, 0.8539], ["O", 0.8224, 0.3499, 0.7729], ["Ta", 0.2426, 0.7111, 0.9494], ["O", 0.9012, 0.6739, 0.7171], ["O", 0.128, 0.9025, 0.7336], ["B", 0.5746, 0.9724, 0.692], ["B", 0.6106, 0.5676, 0.5525], ["B", 0.8116, 0.4354, 0.6257], ["O", 0.0831, 0.592, 0.6987], ["B", 0.6689, 0.7063, 0.6119], ["O", 0.1467, 0.9804, 0.6676], ["O", 0.3201, 0.9184, 0.5294], ["O", 0.0296, 0.7765, 0.9501], ["O", 0.4272, 0.2121, 0.5252], ["B", 0.553, 0.1849, 0.6906], ["O", 0.2347, 0.4663, 0.8641], ["O", 0.8948, 0.5266, 0.6238], ["O", 0.3121, 0.0405, 0.9232], ["O", 0.2218, 0.7492, 0.8944], ["O", 0.7059, 0.81, 0.594], ["O", 0.6313, 0.645, 0.444], ["O", 0.1597, 0.1462, 0.4497], ["O", 0.1626, 0.2482, 0.5788], ["B", 0.5658, 0.6558, 0.6782], ["Ta", 0.795, 0.0143, 0.4894], ["O", 0.82, 0.9743, 0.9574], ["O", 0.1497, 0.6436, 0.9974], ["O", 0.1885, 0.2394, 0.8977], ["O", 0.9881, 0.3221, 0.9546], ["Ta", 0.4599, 0.9748, 0.9034], ["O", 0.4497, 0.4007, 0.8945], ["O", 0.4507, 0.6386, 0.6647], ["O", 0.7949, 0.2121, 0.4853], ["B", 0.9394, 0.3267, 0.7832], ["O", 0.335, 0.3059, 0.6186], ["B", 0.5029, 0.4303, 0.8581], ["O", 0.5642, 0.7016, 0.7859], ["O", 0.3925, 0.8689, 0.7715], ["O", 0.7652, 0.0486, 0.8426], ["B", 0.1993, 0.5642, 0.6905], ["O", 0.7338, 0.7568, 0.7503], ["O", 0.3684, 0.3567, 0.4541], ["O", 0.7613, 0.15, 0.922], ["O", 0.6518, 0.6361, 0.9665], ["O", 0.8749, 0.9732, 0.6301], ["O", 0.5133, 0.8792, 0.9456], ["O", 0.4501, 0.1956, 0.6671], ["O", 0.9666, 0.086, 0.9193], ["O", 0.6297, 0.964, 0.6545], ["O", 0.3245, 0.9428, 0.7059], ["O", 0.2333, 0.5014, 0.9476], ["B", 0.9041, 0.3823, 0.9321], ["Ta", 0.7167, 0.9809, 0.6042], ["B", 0.9371, 0.7524, 0.9237], ["B", 0.7114, 0.3227, 0.7871], ["O", 0.1277, 0.9588, 0.877], ["B", 0.1149, 0.6639, 0.5553], ["O", 0.4014, 0.6695, 0.9508], ["O", 0.6077, 0.9184, 0.8664], ["O", 0.6127, 0.3179, 0.4841], ["B", 0.0022, 0.6824, 0.6932], ["B", 0.7199, 0.6733, 0.9319], ["O", 0.6286, 0.6388, 0.5181], ["B", 0.2036, 0.9449, 0.7021], ["Ta", 0.974, 0.9471, 0.676], ["O", 0.1391, 0.6375, 0.8334], ["O", 0.9741, 0.0974, 0.7083], ["Ta", 0.2902, 0.3773, 0.9122], ["O", 0.2652, 0.5011, 0.7181], ["O", 0.0995, 0.7216, 0.517], ["O", 0.7297, 0.4336, 0.6565], ["Ta", 0.4517, 0.3772, 0.5106], ["O", 0.6463, 0.6024, 0.5903], ["O", 0.1157, 0.6358, 0.4483], ["O", 0.521, 0.8777, 0.7118], ["B", 0.3117, 0.5461, 0.5693], ["B", 0.6295, 0.6944, 0.7504], ["O", 0.018, 0.7797, 0.6681], ["B", 0.7799, 0.169, 0.8363], ["O", 0.4656, 0.3732, 0.8239], ["B", 0.744, 0.2523, 0.5853], ["B", 0.361, 0.9, 0.4899], ["O", 0.2616, 0.8603, 0.9729], ["O", 0.6753, 0.6777, 0.8941]]}, "definitions": "The barrier for holes is the channel's valence edge less the insulator's, and that for electrons is the insulator's conduction edge less the channel's. By our own rule, the glass's valence edge passes over one filled level for every 20 anions, which in oxides usually puts it 0.2 to 0.7 eV under the highest, and with nitrogen can put it further. Its conduction edge passes over up to as many empty levels that are spread over fewer than ten atoms.", "run_times": ["r²SCAN and HSE06 on the channel's crystal in our DFT code (8 atoms): 49 s on 16 vCPUs (AMD EPYC).", "melt, quench and vibrations of the glass with PET-MAD, 6 runs (119 atoms): 3,123 to 4,122 s each on 4 vCPUs (AMD EPYC).", "r²SCAN relaxation of the glass in our DFT code, 6 runs (119 atoms): 272 to 992 s each on 16 vCPUs (AMD EPYC, Intel Xeon).", "levels of the glass in our DFT code, once with HSE06 and twice with dielectric-dependent PBE0, 6 runs (119 atoms): 239 to 774 s each on 16 vCPUs (AMD EPYC, Intel Xeon).", "melt and quench of the insulator on the channel with PET-MAD, 10 runs (246 atoms): 1,328 to 1,884 s each on 16 vCPUs (AMD EPYC).", "r²SCAN relaxation of the stack in our DFT code, 10 runs (246 atoms): 226 to 815 s each on 16 vCPUs (AMD EPYC, Intel Xeon)."]}